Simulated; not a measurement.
{"series": "GaN with 8 Zn on cation sites and 8 Zr on cation sites, in a cell of 48 formula units, as a film", "what_changes": "the strain", "about": "These values are gathered from the members' own records, and the series may have further members that aren't given here. A pair of members is compared in the methods that have both. The methods disagree on it if two put it in opposite orders, each by more than any stated margin, and it's otherwise too close to tell if one is within that margin. Signs are counted likewise. A percentage is null where the mean size is within the margin. Agreement between methods doesn't show that they're right.", "quantities": [{"quantity": "the wurtzite phase's gap, in eV", "methods_and_checks": ["DFT, from structures that the learned potential PET-MAD proposed. Each semilocal functional has its own relaxations, and any other method is a single point on those of r²SCAN+rVV10. A film is a bulk cell, strained from its own composition's stress-free wurtzite phase. The gap counts a defect's level. The nearest checks against measurements follow. The HSE06 gap, against AlScN, AlBN, AlYN and ZnMgO films: 12% off on 13 values (mark 10%); the changes are 39% off; 7 of 8 go the right way. This missed our marks."], "members": [{"member": "-2%", "r²SCAN+rVV10": 1.76, "r²SCAN": 1.77, "PBEsol": 1.35, "LDA": 1.5, "HSE06": 2.61}, {"member": "0%", "r²SCAN+rVV10": 1.74, "r²SCAN": 1.76, "PBEsol": 1.34, "LDA": 1.49, "HSE06": 2.59}, {"member": "2%", "r²SCAN+rVV10": 1.69, "r²SCAN": 1.7, "PBEsol": 1.29, "LDA": 1.44, "HSE06": 2.54}], "agreement": {"margin": 0.03, "all methods": {"on_each_member's_sign": {"agree": 3, "disagree": 0}, "on_each_pair's_order": {"agree": 2, "disagree": 0, "too_close_to_tell": 1}}, "r²SCAN against r²SCAN+rVV10": {"on_each_member's_sign": {"agree": 3, "disagree": 0}, "on_each_pair's_order": {"agree": 2, "disagree": 0, "too_close_to_tell": 1}, "mean_difference": 0.0133, "mean_absolute_difference_as_percent_of_the_mean_size": 0.8, "mean_absolute_difference_in_changes_between_members_as_percent_of_their_mean_size": 14.3}, "PBEsol against r²SCAN+rVV10": {"on_each_member's_sign": {"agree": 3, "disagree": 0}, "on_each_pair's_order": {"agree": 2, "disagree": 0, "too_close_to_tell": 1}, "mean_difference": -0.403, "mean_absolute_difference_as_percent_of_the_mean_size": 23.3, "mean_absolute_difference_in_changes_between_members_as_percent_of_their_mean_size": 14.3}, "LDA against r²SCAN+rVV10": {"on_each_member's_sign": {"agree": 3, "disagree": 0}, "on_each_pair's_order": {"agree": 2, "disagree": 0, "too_close_to_tell": 1}, "mean_difference": -0.253, "mean_absolute_difference_as_percent_of_the_mean_size": 14.6, "mean_absolute_difference_in_changes_between_members_as_percent_of_their_mean_size": 14.3}, "HSE06 against r²SCAN+rVV10": {"on_each_member's_sign": {"agree": 3, "disagree": 0}, "on_each_pair's_order": {"agree": 2, "disagree": 0, "too_close_to_tell": 1}, "mean_difference": 0.85, "mean_absolute_difference_as_percent_of_the_mean_size": 49.1, "mean_absolute_difference_in_changes_between_members_as_percent_of_their_mean_size": 0.0}}}, {"quantity": "the barrier to uniform reversal by the layered hexagonal structure, in meV per formula unit", "methods_and_checks": ["DFT, from structures that the learned potential PET-MAD proposed. Each semilocal functional has its own relaxations, and any other method is a single point on those of r²SCAN+rVV10. A film is a bulk cell, strained from its own composition's stress-free wurtzite phase. A barrier is its top over the starting state, so it leaves out the larger climb from any lower structure on the way. Barriers have no measured values. The nearest checks against measurements follow, for r²SCAN+rVV10. The steepest slope of a uniform reversal's energy against its polarisation, in stress-free cells, against alloy films' coercive fields: 4.0 times as large on 9 values (mark 50%). This missed our marks. In clamped AlScN it's 6 times. Films switch by nuclei and moving walls. That slope's relative changes, against those of coercive fields: the changes are 39% off; 12 of 14 go the right way. This met our marks."], "members": [{"member": "-2%", "r²SCAN+rVV10": 460.6, "r²SCAN": 449.3, "PBEsol": 433.9, "LDA": 457.6, "HSE06": 458.2}, {"member": "0%", "r²SCAN+rVV10": 363.0, "r²SCAN": 360.3, "PBEsol": 341.6, "LDA": 358.4, "HSE06": 365.9}, {"member": "2%", "r²SCAN+rVV10": 278.5, "r²SCAN": 281.8, "PBEsol": 260.6, "LDA": 271.8, "HSE06": 285.4}], "agreement": {"margin": 2.0, "all methods": {"on_each_member's_sign": {"agree": 3, "disagree": 0}, "on_each_pair's_order": {"agree": 3, "disagree": 0}}, "r²SCAN against r²SCAN+rVV10": {"on_each_member's_sign": {"agree": 3, "disagree": 0}, "on_each_pair's_order": {"agree": 3, "disagree": 0}, "mean_difference": -3.57, "mean_absolute_difference_as_percent_of_the_mean_size": 1.6, "mean_absolute_difference_in_changes_between_members_as_percent_of_their_mean_size": 8.0}, "PBEsol against r²SCAN+rVV10": {"on_each_member's_sign": {"agree": 3, "disagree": 0}, "on_each_pair's_order": {"agree": 3, "disagree": 0}, "mean_difference": -22.0, "mean_absolute_difference_as_percent_of_the_mean_size": 6.0, "mean_absolute_difference_in_changes_between_members_as_percent_of_their_mean_size": 4.8}, "LDA against r²SCAN+rVV10": {"on_each_member's_sign": {"agree": 3, "disagree": 0}, "on_each_pair's_order": {"agree": 3, "disagree": 0}, "mean_difference": -4.77, "mean_absolute_difference_as_percent_of_the_mean_size": 1.3, "mean_absolute_difference_in_changes_between_members_as_percent_of_their_mean_size": 2.0}, "HSE06 against r²SCAN+rVV10": {"on_each_member's_sign": {"agree": 3, "disagree": 0}, "on_each_pair's_order": {"agree": 3, "disagree": 0}, "mean_difference": 2.47, "mean_absolute_difference_as_percent_of_the_mean_size": 1.1, "mean_absolute_difference_in_changes_between_members_as_percent_of_their_mean_size": 5.1}}}, {"quantity": "the barrier on the lowest free path found, in meV per formula unit", "methods_and_checks": ["DFT, from structures that the learned potential PET-MAD proposed. Each semilocal functional has its own relaxations, and any other method is a single point on those of r²SCAN+rVV10. A film is a bulk cell, strained from its own composition's stress-free wurtzite phase. A barrier is its top over the starting state, so it leaves out the larger climb from any lower structure on the way. On a free path the rows of atoms needn't reverse in step, so its barrier depends on the cell's size. The main method is r²SCAN+rVV10. The other methods have only the saddle that is highest in the main one. Barriers have no measured values. The nearest checks against measurements follow, for r²SCAN+rVV10. The steepest slope of a uniform reversal's energy against its polarisation, in stress-free cells, against alloy films' coercive fields: 4.0 times as large on 9 values (mark 50%). This missed our marks. In clamped AlScN it's 6 times. Films switch by nuclei and moving walls. That slope's relative changes, against those of coercive fields: the changes are 39% off; 12 of 14 go the right way. This met our marks."], "members": [{"member": "-2%", "r²SCAN+rVV10": 103.4, "r²SCAN": 96.5, "PBEsol": 97.0, "LDA": 103.9, "HSE06": 92.8}, {"member": "0%", "r²SCAN+rVV10": 88.1, "r²SCAN": 83.9, "PBEsol": 83.6, "LDA": 88.3, "HSE06": 82.7}, {"member": "2%", "r²SCAN+rVV10": 82.1, "r²SCAN": 78.5, "PBEsol": 76.2, "LDA": 80.4, "HSE06": 77.1}], "agreement": {"margin": 2.0, "all methods": {"on_each_member's_sign": {"agree": 3, "disagree": 0}, "on_each_pair's_order": {"agree": 3, "disagree": 0}}, "r²SCAN against r²SCAN+rVV10": {"on_each_member's_sign": {"agree": 3, "disagree": 0}, "on_each_pair's_order": {"agree": 3, "disagree": 0}, "mean_difference": -4.9, "mean_absolute_difference_as_percent_of_the_mean_size": 5.4, "mean_absolute_difference_in_changes_between_members_as_percent_of_their_mean_size": 15.5}, "PBEsol against r²SCAN+rVV10": {"on_each_member's_sign": {"agree": 3, "disagree": 0}, "on_each_pair's_order": {"agree": 3, "disagree": 0}, "mean_difference": -5.6, "mean_absolute_difference_as_percent_of_the_mean_size": 6.1, "mean_absolute_difference_in_changes_between_members_as_percent_of_their_mean_size": 8.9}, "LDA against r²SCAN+rVV10": {"on_each_member's_sign": {"agree": 3, "disagree": 0}, "on_each_pair's_order": {"agree": 3, "disagree": 0}, "mean_difference": -0.333, "mean_absolute_difference_as_percent_of_the_mean_size": 0.9, "mean_absolute_difference_in_changes_between_members_as_percent_of_their_mean_size": 10.3}, "HSE06 against r²SCAN+rVV10": {"on_each_member's_sign": {"agree": 3, "disagree": 0}, "on_each_pair's_order": {"agree": 3, "disagree": 0}, "mean_difference": -7.0, "mean_absolute_difference_as_percent_of_the_mean_size": 7.7, "mean_absolute_difference_in_changes_between_members_as_percent_of_their_mean_size": 26.3}}}, {"quantity": "the polarisation that reverses by the layered hexagonal structure, in μC/cm²", "methods_and_checks": ["DFT, from structures that the learned potential PET-MAD proposed. Each semilocal functional has its own relaxations, and any other method is a single point on those of r²SCAN+rVV10. A film is a bulk cell, strained from its own composition's stress-free wurtzite phase. The nearest checks against measurements follow, for r²SCAN+rVV10. The polarisation, against the remanent one of AlScN, AlBN, AlYN, AlGdN, GaScN and ZnMgO films: 7% off on 15 values (mark 10%); the changes are 37% off; 6 of 6 go the right way. This met our marks."], "members": [{"member": "-2%", "r²SCAN+rVV10": 131.2, "r²SCAN": 130.6, "PBEsol": 131.3, "LDA": 133.7}, {"member": "0%", "r²SCAN+rVV10": 121.2, "r²SCAN": 121.0, "PBEsol": 121.3, "LDA": 123.2}, {"member": "2%", "r²SCAN+rVV10": 111.6, "r²SCAN": 111.8, "PBEsol": 111.5, "LDA": 112.9}], "agreement": {"margin": 0.3, "all methods": {"on_each_member's_sign": {"agree": 3, "disagree": 0}, "on_each_pair's_order": {"agree": 3, "disagree": 0}}, "r²SCAN against r²SCAN+rVV10": {"on_each_member's_sign": {"agree": 3, "disagree": 0}, "on_each_pair's_order": {"agree": 3, "disagree": 0}, "mean_difference": -0.2, "mean_absolute_difference_as_percent_of_the_mean_size": 0.3, "mean_absolute_difference_in_changes_between_members_as_percent_of_their_mean_size": 4.1}, "PBEsol against r²SCAN+rVV10": {"on_each_member's_sign": {"agree": 3, "disagree": 0}, "on_each_pair's_order": {"agree": 3, "disagree": 0}, "mean_difference": 0.0333, "mean_absolute_difference_as_percent_of_the_mean_size": 0.1, "mean_absolute_difference_in_changes_between_members_as_percent_of_their_mean_size": 1.0}, "LDA against r²SCAN+rVV10": {"on_each_member's_sign": {"agree": 3, "disagree": 0}, "on_each_pair's_order": {"agree": 3, "disagree": 0}, "mean_difference": 1.93, "mean_absolute_difference_as_percent_of_the_mean_size": 1.6, "mean_absolute_difference_in_changes_between_members_as_percent_of_their_mean_size": 6.1}}}]}